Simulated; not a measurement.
{"material": "amorphous SiO₂/largely crystalline HfO₂ with an oxide layer of 75% Zr and 25% Pr", "family": "dipole layers between amorphous silica and largely crystalline hafnia", "design": {"dopant": "Pr", "codopant": "Zr", "share": 75}, "added_cations_1e14_per_cm2": {"Pr": 1.81, "Zr": 5.44}, "method": "Learned potentials made this structure. NEP89 quenched the two films, and PET-MAD relaxed them, and then, with every mass set to 25 u, melted the middle of the stack at 5000 K, held it at 3200 K for 4.5 ps, cooled it to 1400 K in 9 ps and then to 100 K, and relaxed it. r²SCAN in our DFT code at 500 eV (PAW, Γ point, dipole correction) then relaxed it for up to 12 steps, towards 0.12 eV/Å. Atoms tagged 0 stayed where the potentials put them, and those tagged 2 moved as one body. The undoped stacks' and crystalline oxides' values were calculated beforehand in our DFT code, with the same PAW files. A threshold shift is the vacuum step of a blank, which is the same stack with a layer of HfO₂, less this stack's. The learned potential is poor for open 4f shells, so it melted La in place of Pr, and only the DFT relaxation tells the two apart. There Pr is trivalent, with its 4f electrons held in the core, so their levels are left out of the gap.", "check_against_measurements": "This method missed its check: for six elements, differences between mean shifts were 0.32 V off, where 0.25 was allowed and predicting no change gives 0.44. That supports a large change's direction, and not its size. The other quantities are unchecked. No measured shift was compared for Pr. No measured shift was compared for Zr.", "limits": "There is no silicon channel, gate metal or fixed charge, and the layer was put at the interface by hand. The potentials have no explicit long-range electrostatics. PET-MAD's energies favour large dipoles more than r²SCAN's do, so it probably exaggerates differences between layers. The slab's free faces can set its gap. The melt's height is fixed by an assumed volume for each oxide, which the added thickness mostly repeats.", "note": "This is one small glass. Its step scatters from glass to glass by 0.6 to 1.2 V, depending on the layer, so only the mean of many is a prediction. A state's shares are as our DFT code divides it among the atoms, and another division would give other shares.", "caution": "Some of these results are doubtful; see the notes after them.", "zero_of_the_shifts": "The blank only adds HfO₂ to HfO₂, which should shift nothing, yet its vacuum step lies 0.26 ± 0.05 V from that of the stack with no layer, for an unknown cause. So the zero of these shifts is unsure by about that much, and those from the blank were mostly more negative than the measured ones.", "threshold_shift_of_all_cells_V": {"mean": -0.261, "standard_error": 0.068, "cells": 128, "mean_from_the_stack_with_no_layer": 0.004}, "r2SCAN": {"vacuum_step_hafnia_less_silica_eV": 0.203, "slab_gap_eV": 3.203, "highest_filled_state_shares": {"Si": 0.0, "O": 0.95, "Hf": 0.05, "Zr": 0.0, "Pr": 0.0}, "lowest_empty_state_shares": {"Si": 0.39, "O": 0.55, "Hf": 0.0, "Zr": 0.06, "Pr": 0.0}, "threshold_shift_V": -2.055, "largest_force_left_eV_per_angstrom": 0.112, "dopants": {"Pr": {"effective_coordination_number": 6.2, "oxygen_bond_angstrom": 2.48, "share_of_its_oxygens_on_Si": 0.21, "share_of_its_oxygens_on_Hf": 0.79}, "Zr": {"effective_coordination_number": 4.89, "oxygen_bond_angstrom": 2.055, "share_of_its_oxygens_on_Si": 0.38, "share_of_its_oxygens_on_Hf": 0.5}}, "Si_O_Si_bridges": 42, "oxygens_on_one_Si": 11, "O_O_bonds": 0}, "structure_from_the_learned_potentials": {"cell_angstrom": [10.5, 10.5, 29.0], "elements": "Si Si Si O O O O O Si O O O O O O O O O Si O Si O O O Si O O O O O Si O Si O O Si Si O Si Si Si O O O Si O O O Si O O Si O Si Si O O O O O O O O Si O O O Si Si O Si Si Hf O O Hf Hf O Hf O O O O O O Hf O Hf O Hf Hf O O Hf Hf O O O O Hf O O Hf O O O O Hf Hf Hf O Hf O O O O O Hf O O O O O Hf O Hf Hf O Hf O O O Hf O Hf O O O O O Hf O O O Zr O Zr O O O O O O Zr Zr O O Pr Zr O O O O Pr O Zr O", "tags": "10100011001001011011010010101011010110001111011001101101000110010101100012212221222112122222121212221112112111221111212111212122111122222121112111111111111111111111111", "positions_angstrom": [[9.766, 6.92, 16.079], [5.356, 6.507, 5.722], [5.395, 1.884, 9.059], [4.18, 5.397, 5.561], [1.628, 4.806, 5.49], [1.114, 8.47, 7.656], [4.939, 3.232, 9.803], [6.326, 5.64, 10.516], [8.049, 5.33, 5.934], [6.78, 2.412, 8.387], [9.978, 3.638, 11.356], [6.089, 2.103, 5.87], [2.906, 4.525, 7.785], [1.705, 2.562, 12.947], [0.042, 10.028, 5.857], [9.69, 1.664, 12.746], [9.808, 8.338, 16.895], [6.75, 5.894, 5.129], [2.788, 5.593, 9.052], [8.705, 9.88, 14.485], [1.043, 8.726, 6.064], [5.624, 8.024, 9.61], [2.514, 9.02, 5.505], [9.442, 9.755, 8.19], [0.445, 1.824, 9.318], [4.476, 9.098, 7.408], [1.417, 7.795, 12.421], [7.927, 3.803, 6.442], [3.242, 9.336, 10.957], [8.487, 1.21, 6.639], [0.127, 4.51, 10.094], [1.595, 1.365, 10.376], [0.017, 8.71, 8.814], [0.237, 5.416, 12.959], [3.513, 2.834, 5.848], [1.998, 1.324, 11.954], [9.021, 2.174, 11.379], [0.571, 7.324, 5.404], [4.574, 1.642, 6.221], [4.758, 7.742, 8.242], [5.089, 4.503, 10.777], [9.498, 1.477, 9.998], [5.262, 0.611, 10.045], [5.502, 9.842, 12.225], [0.358, 5.767, 5.842], [0.733, 3.382, 9.15], [0.734, 9.129, 10.199], [5.62, 6.753, 7.305], [9.351, 6.058, 8.368], [1.326, 5.631, 9.892], [9.174, 4.997, 9.537], [4.083, 9.208, 5.827], [3.781, 5.356, 10.323], [1.119, 6.614, 13.542], [9.804, 0.37, 7.061], [9.588, 7.438, 9.149], [4.896, 7.964, 5.103], [0.142, 5.61, 7.463], [4.504, 1.344, 7.826], [8.208, 3.684, 14.052], [7.403, 7.92, 11.694], [0.369, 1.413, 7.766], [4.37, 0.25, 5.404], [6.49, 7.205, 10.67], [9.456, 5.36, 5.107], [1.388, 10.372, 12.492], [3.315, 7.041, 8.408], [1.71, 9.08, 11.494], [4.421, 10.467, 11.272], [8.207, 6.273, 7.254], [3.06, 4.377, 6.162], [7.349, 2.369, 6.851], [4.817, 4.544, 19.934], [9.934, 5.225, 23.841], [6.438, 8.032, 23.896], [8.013, 5.497, 19.603], [1.188, 9.183, 23.465], [9.936, 10.475, 23.842], [8.185, 3.932, 23.47], [5.314, 4.045, 12.274], [1.186, 7.713, 22.075], [1.185, 5.188, 21.883], [2.935, 5.225, 23.836], [0.25, 7.333, 14.76], [2.495, 8.694, 15.626], [2.936, 1.349, 22.366], [8.572, 3.843, 18.332], [8.188, 9.182, 23.47], [6.433, 2.782, 23.897], [6.435, 1.346, 22.372], [1.186, 3.933, 23.465], [8.184, 2.461, 22.083], [7.562, 7.014, 18.129], [2.937, 6.599, 22.367], [7.088, 2.353, 18.746], [4.695, 10.438, 21.884], [6.153, 9.006, 19.386], [2.937, 8.035, 23.892], [4.692, 5.189, 21.885], [4.687, 3.932, 23.467], [2.953, 1.052, 20.175], [0.99, 3.135, 18.146], [0.738, 10.413, 19.818], [8.187, 7.712, 22.081], [2.451, 6.368, 17.374], [5.035, 2.963, 18.512], [8.185, 5.186, 21.886], [10.062, 3.439, 16.925], [6.62, 7.327, 16.131], [3.183, 9.751, 17.186], [4.689, 7.713, 22.078], [9.934, 1.346, 22.369], [3.404, 6.401, 20.127], [4.368, 0.686, 17.872], [9.542, 1.599, 16.072], [5.1, 5.486, 18.166], [8.185, 10.436, 21.887], [7.754, 0.681, 15.979], [6.436, 5.223, 23.844], [9.836, 9.106, 19.5], [6.077, 8.169, 14.403], [4.802, 3.042, 14.691], [1.185, 10.438, 21.883], [8.154, 9.016, 18.466], [9.939, 8.034, 23.893], [4.834, 7.402, 19.022], [4.69, 9.183, 23.467], [1.184, 2.462, 22.076], [2.865, 2.271, 18.465], [2.951, 3.769, 19.751], [6.293, 1.218, 20.219], [9.776, 6.185, 20.142], [6.438, 6.596, 22.37], [4.687, 2.463, 22.077], [9.936, 6.598, 22.368], [6.437, 10.473, 23.846], [2.938, 10.475, 23.835], [6.238, 6.4, 20.281], [2.934, 2.785, 23.891], [3.621, 1.19, 12.018], [4.794, 10.471, 19.804], [3.442, 8.976, 19.109], [9.937, 2.784, 23.894], [7.974, 0.596, 18.12], [2.775, 2.628, 14.844], [8.314, 6.617, 15.432], [7.056, 9.379, 13.341], [3.232, 3.422, 16.692], [7.218, 9.275, 16.61], [0.805, 3.483, 15.213], [2.511, 6.08, 14.147], [2.551, 0.866, 15.509], [6.685, 0.926, 14.19], [3.373, 6.836, 15.82], [5.192, 3.901, 16.582], [1.603, 0.257, 17.954], [4.722, 8.076, 17.025], [1.343, 5.498, 19.215], [6.544, 2.831, 13.389], [10.119, 1.337, 20.235], [5.273, 5.764, 15.66], [6.777, 2.505, 16.643], [10.226, 5.542, 16.849], [0.399, 9.931, 15.16], [7.445, 2.347, 11.563], [10.176, 3.556, 13.545], [6.766, 3.894, 20.079]]}, "structure_after_r2SCAN": {"cell_angstrom": [10.5, 10.5, 29.0], "elements": "Si Si Si O O O O O Si O O O O O O O O O Si O Si O O O Si O O O O O Si O Si O O Si Si O Si Si Si O O O Si O O O Si O O Si O Si Si O O O O O O O O Si O O O Si Si O Si Si Hf O O Hf Hf O Hf O O O O O O Hf O Hf O Hf Hf O O Hf Hf O O O O Hf O O Hf O O O O Hf Hf Hf O Hf O O O O O Hf O O O O O Hf O Hf Hf O Hf O O O Hf O Hf O O O O O Hf O O O Zr O Zr O O O O O O Zr Zr O O Pr Zr O O O O Pr O Zr O", "tags": "10100011001001011011010010101011010110001111011001101101000110010101100012212221222112122222121212221112112111221111212111212122111122222121112111111111111111111111111", "positions_angstrom": [[10.005, 6.958, 15.984], [5.356, 6.507, 5.722], [5.408, 1.869, 9.064], [4.18, 5.397, 5.561], [1.628, 4.806, 5.49], [1.114, 8.47, 7.656], [4.946, 3.212, 9.803], [6.349, 5.646, 10.462], [8.049, 5.33, 5.934], [6.78, 2.412, 8.387], [10.041, 3.66, 11.345], [6.089, 2.103, 5.87], [2.906, 4.525, 7.785], [1.818, 2.533, 12.9], [0.042, 10.028, 5.857], [9.792, 1.667, 12.693], [10.072, 8.384, 16.788], [6.75, 5.894, 5.129], [2.811, 5.591, 9.058], [8.9, 9.938, 14.431], [1.043, 8.726, 6.064], [5.638, 8.014, 9.595], [2.514, 9.02, 5.505], [9.442, 9.755, 8.19], [0.487, 1.833, 9.312], [4.476, 9.098, 7.408], [1.617, 7.722, 12.308], [7.927, 3.803, 6.442], [3.339, 9.326, 10.883], [8.487, 1.21, 6.639], [0.169, 4.519, 10.082], [1.646, 1.347, 10.341], [0.017, 8.71, 8.814], [0.449, 5.385, 12.914], [3.513, 2.834, 5.848], [2.084, 1.286, 11.916], [9.086, 2.206, 11.364], [0.571, 7.324, 5.404], [4.574, 1.642, 6.221], [4.758, 7.742, 8.242], [5.137, 4.494, 10.762], [9.534, 1.506, 9.974], [5.353, 0.574, 10.013], [5.601, 9.83, 12.219], [0.358, 5.767, 5.842], [0.778, 3.391, 9.135], [0.78, 9.104, 10.179], [5.62, 6.753, 7.305], [9.351, 6.058, 8.368], [1.351, 5.648, 9.877], [9.205, 4.984, 9.522], [4.083, 9.208, 5.827], [3.811, 5.331, 10.312], [1.335, 6.594, 13.481], [9.804, 0.37, 7.061], [9.583, 7.442, 9.138], [4.896, 7.964, 5.103], [0.142, 5.61, 7.463], [4.504, 1.344, 7.826], [8.392, 3.694, 14.017], [7.484, 7.934, 11.623], [0.369, 1.413, 7.766], [4.37, 0.25, 5.404], [6.533, 7.207, 10.648], [9.456, 5.36, 5.107], [1.495, 10.328, 12.448], [3.315, 7.041, 8.408], [1.818, 9.048, 11.439], [4.524, 10.434, 11.256], [8.207, 6.273, 7.254], [3.06, 4.377, 6.162], [7.349, 2.369, 6.851], [5.078, 4.61, 19.869], [10.194, 5.313, 23.75], [6.697, 8.12, 23.805], [8.277, 5.557, 19.54], [1.447, 9.271, 23.374], [10.196, 10.563, 23.751], [8.444, 4.021, 23.379], [5.4, 4.054, 12.25], [1.446, 7.801, 21.984], [1.444, 5.277, 21.792], [3.194, 5.314, 23.746], [0.478, 7.37, 14.665], [2.731, 8.728, 15.569], [3.196, 1.438, 22.276], [8.845, 3.903, 18.282], [8.447, 9.27, 23.379], [6.692, 2.871, 23.806], [6.694, 1.434, 22.281], [1.445, 4.021, 23.374], [8.443, 2.55, 21.992], [7.805, 7.081, 18.049], [3.196, 6.688, 22.276], [7.344, 2.43, 18.672], [4.954, 10.527, 21.793], [6.396, 9.069, 19.332], [3.196, 8.124, 23.801], [4.951, 5.278, 21.794], [4.946, 4.021, 23.376], [3.193, 1.11, 20.079], [1.255, 3.226, 18.09], [0.997, 10.489, 19.73], [8.446, 7.8, 21.99], [2.694, 6.403, 17.318], [5.284, 3.024, 18.438], [8.444, 5.274, 21.796], [10.313, 3.485, 16.883], [6.867, 7.38, 16.077], [3.454, 9.798, 17.107], [4.948, 7.802, 21.988], [10.193, 1.435, 22.278], [3.644, 6.463, 20.048], [4.616, 0.751, 17.785], [9.805, 1.624, 16.013], [5.35, 5.546, 18.091], [8.444, 10.525, 21.796], [7.993, 0.736, 15.906], [6.695, 5.311, 23.753], [10.078, 9.204, 19.398], [6.304, 8.252, 14.369], [5.009, 3.078, 14.65], [1.444, 10.527, 21.792], [8.359, 9.095, 18.428], [10.198, 8.123, 23.802], [5.074, 7.458, 18.951], [4.949, 9.271, 23.376], [1.443, 2.55, 21.984], [3.132, 2.346, 18.393], [3.218, 3.822, 19.694], [6.534, 1.294, 20.126], [10.037, 6.255, 20.044], [6.697, 6.685, 22.28], [4.946, 2.552, 21.986], [10.194, 6.686, 22.277], [6.696, 10.561, 23.754], [3.197, 10.564, 23.744], [6.487, 6.466, 20.188], [3.193, 2.874, 23.8], [3.707, 1.169, 11.955], [5.042, 10.543, 19.732], [3.701, 9.051, 19.029], [10.196, 2.873, 23.803], [8.207, 0.668, 18.036], [2.978, 2.682, 14.771], [8.544, 6.67, 15.343], [7.259, 9.444, 13.284], [3.471, 3.461, 16.618], [7.456, 9.33, 16.565], [1.018, 3.522, 15.156], [2.729, 6.081, 14.096], [2.767, 0.912, 15.392], [6.861, 0.965, 14.138], [3.597, 6.871, 15.758], [5.427, 3.971, 16.525], [1.836, 0.282, 17.831], [4.959, 8.126, 16.952], [1.597, 5.502, 19.185], [6.697, 2.87, 13.379], [10.4, 1.431, 20.121], [5.513, 5.817, 15.586], [7.036, 2.596, 16.564], [10.45, 5.575, 16.75], [0.626, 9.953, 15.24], [7.515, 2.386, 11.524], [10.353, 3.541, 13.512], [7.015, 3.96, 20.008]]}, "notes_on_the_results": {"known_limit": "Where our DFT code holds a lanthanide's 4f shell in the core, it uses pslibrary's PAW files with an added f projector. That projector was set by agreement with VASP, so a repeat in VASP isn't wholly independent. "}, "run_times": ["melt and quench of 2 cells with the learned potential PET-MAD, 64 runs (167 atoms): 2,138 to 7,939 s each on 4 vCPUs (AMD EPYC, Intel Xeon).", "r²SCAN relaxation in our DFT code, 128 runs (167 atoms): 136 to 1,283 s each on 16 vCPUs (AMD EPYC, Intel Xeon).", "HSE06 single point in our DFT code, 4 runs (167 atoms): 531 to 1,352 s each on 16 vCPUs (AMD EPYC, Intel Xeon)."]}